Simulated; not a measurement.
{"formula": "HfMnAu6", "space_group": "C2/m", "property": "Mössbauer parameters", "of": {"nucleus": "197Au"}, "method": {"name": "r²SCAN", "program": "dft", "known_error": "Those of linear gold(I) were 11 to 38% too small, and those of square-planar gold(III) up to 1.9 mm/s off, most of all where the measured one is near zero. These runs use the DFT code's usual PAW data, as the ground state did."}, "notes": ["The hyperfine field rests on the calculated magnetic order, leaves out its orbital and dipolar parts, which can be as large, and isn't given as a value. It has hardly been tested at this nucleus, and may be several times off.", "Spin–orbit coupling is left out, which can move the gradients at and beside Hf and Au. In our tests it moved some heavy elements' by next to nothing, and Bi's in Bi₂Se₃ by over half.", "The gradients are those of the magnetic state, whose order, uneven filling of the orbitals or slight distortion can give a site a gradient or an asymmetry that the structure's symmetry forbids.", "Where the asymmetry is near 1, the signs and Vzz's axis say little.", "The line was fitted to shifts from −1.47 to +2.45 mm/s, so one outside that range may be further off.", "The remaining notes are on the crystal's structure and ground state.", "r²SCAN can give a metal moments that are too large, or that the real one lacks, and can choose the wrong order."], "structure": {"cell": {"a": 9.1, "b": 4.157, "c": 8.368, "beta": 117.65}, "sites": [["Hf", "2a", 0, 0, 0], ["Mn", "2c", 0, 0, 0.5], ["Au", "4i", 0.2484, 0, 0.8734], ["Au", "4i", 0.2519, 0, 0.3767], ["Au", "4i", 0.4982, 0, 0.7499]], "relaxed_in": "r²SCAN", "starting_structure": "a calculated one from the Alexandria database"}, "values": {"sites": {"Au1": {"isomer_shift_mm_per_s": null, "quadrupole_splitting_mm_per_s": -0.7, "Vzz_1e21_V_per_m2": -6.22, "asymmetry": 0.58, "Vzz_axis": "at 34° to its shortest bond (to Mn)", "contact_hyperfine_field_T": null}, "Au2": {"isomer_shift_mm_per_s": null, "quadrupole_splitting_mm_per_s": -0.52, "Vzz_1e21_V_per_m2": -4.54, "asymmetry": 0.72, "Vzz_axis": "at 57° to its shortest bond (to Au)", "contact_hyperfine_field_T": null}, "Au3": {"isomer_shift_mm_per_s": null, "quadrupole_splitting_mm_per_s": 0.34, "Vzz_1e21_V_per_m2": 2.87, "asymmetry": 0.82, "Vzz_axis": "along b", "contact_hyperfine_field_T": null}}}, "ground_state": {"method": "r²SCAN", "program": "dft", "energy_above_hull_meV_per_atom": 43, "magnetic_order": "ferromagnetic"}, "notes_on_the_results": {"notes": ["The parameters are for atoms at rest. Velocities are for the γ ray of 77.3 keV. The splitting has the sign of eQVzz, for the ground level's tabulated quadrupole moment Q of +547 mb (Stone, IAEA, INDC(NDS)-0833, 2021). A site's number counts its element's sites in the structure's order.", "At Au1 the isomer shift comes out as +2.57 mm/s.", "At Au1 the calculation gives a contact hyperfine field of −31.9 T, counted as positive along the crystal's net spin moment.", "At Au2 the isomer shift comes out as +1.69 mm/s.", "At Au2 the calculation gives a contact hyperfine field of −80.8 T, counted as positive along the crystal's net spin moment.", "At Au3 the isomer shift comes out as +1.53 mm/s.", "At Au3 the calculation gives a contact hyperfine field of −25.4 T, counted as positive along the crystal's net spin moment.", "By Löwdin's projections in the DFT code, Au1's d orbitals hold 9.63 electrons, and dxy + dx²−y² − (dxz + dyz)/2 − dz² is +0.01, with z along the axis of Vzz; Au2's d orbitals hold 9.71 electrons, and dxy + dx²−y² − (dxz + dyz)/2 − dz² is 0.00, with z along the axis of Vzz; Au3's d orbitals hold 9.68 electrons, and dxy + dx²−y² − (dxz + dyz)/2 − dz² is +0.02, with z along the axis of Vzz. These counts move charge from anions to cations, so they compare only between sites with like neighbours, and to about 0.03 electron. A positive imbalance makes Vzz more positive, but uneven p orbitals, which aren't counted, often outweigh it.", "The isomer shift is against a source in Pt, from the density at the nucleus by a straight line that is fitted to the measured shifts of 12 sites. It misses those by nearly a fifth of their range, so the shift isn't given as a value."]}, "run_times": {"this_property": ["r²SCAN single point with electric field gradients (8 atoms, 2,880 k-points, spin-polarised): 4.6 min on 16 vCPUs (Intel Xeon).", "r²SCAN single point with electric field gradients on a coarser k-mesh as a check (8 atoms, 1,500 k-points, spin-polarised): 2.5 min on 16 vCPUs (Intel Xeon).", "r²SCAN single point (8 atoms, 768 k-points, spin-polarised): 64 s on 16 vCPUs (AMD EPYC).", "Together these used 2.2 vCPU-hours."]}}